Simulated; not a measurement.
{"formula": "Ga3SiCN3", "space_group": "Pm", "property": "band gap", "method": {"name": "HSE06, without phonons or spin–orbit coupling, but for the values that name the coupling", "program": "dft", "known_error": "In our tests on 150 semiconductors to which it gave 1 to 4 eV, HSE06 missed the measured gap by 0.3 eV on average, and was up to about 1 eV too narrow in ionic ones."}, "structure": {"cell": {"a": 5.141, "b": 3.145, "c": 5.457, "beta": 90.33}, "sites": [["Ga", "1a", 0, 0, 0], ["Ga", "1a", 0.4956, 0, 0.6673], ["Ga", "1b", 0.4999, 0.5, 0.1746], ["Si", "1b", 0.9971, 0.5, 0.5007], ["C", "1a", 0.8829, 0, 0.6503], ["N", "1a", 0.3805, 0, 0.0061], ["N", "1b", 0.3446, 0.5, 0.5006], ["N", "1b", 0.8839, 0.5, 0.1908]], "relaxed_in": "r²SCAN", "starting_structure": "a calculated one from the Open Quantum Materials Database"}, "values": {"band_gap_eV": 3.85, "gap_type": "direct", "valence_top_at": "Γ", "conduction_bottom_at": "Γ", "least_direct_gap_eV": 3.85, "band_gap_with_spin_orbit_eV": 3.85}, "ground_state": {"method": "r²SCAN", "program": "dft", "energy_above_hull_meV_per_atom": 52, "band_gap_eV": 3.04, "magnetic_order": "none"}, "notes_on_the_results": {"notes": ["Spin–orbit coupling doesn't change the gap in r²SCAN on this structure, and so is taken not to change HSE06's."]}, "run_times": {"this_property": ["HSE06 single point with band energies (8 atoms, 54 k-points, bands at 4 k-points): 8 s on 16 vCPUs (AMD EPYC).", "r²SCAN+SOC single point with band energies (8 atoms, 90 k-points, with a search for the band edges over many further k-points): 8 s on 16 vCPUs (AMD EPYC).", "Together these used 4.3 vCPU-minutes.", "Of these, the runs added for a study of the band edges with spin–orbit coupling (methods run: r²SCAN+SOC) used 2.1 vCPU-minutes.", "A calculation may also rest on runs that weren't added for it."]}}